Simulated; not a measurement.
{"formula": "Co(NH3)2Cl2", "space_group": "C2/m", "property": "dielectric response", "method": {"name": "r²SCAN+U+rVV10 (U = 2.3 eV on Co) finite displacements for the vibrations and the Born charges, by forces and Berry phases, and HSE06 perturbation theory for the electronic permittivity, at 0 K, in its magnetic order", "program": "dft", "known_error": "In our tests of this method on magnetic insulators in which HSE06 gave a value, most of them with a U, the electronic permittivity was typically 5% from the measured one (12 crystals, whose mean errors reached 10%), and the static one typically 7% (15, many measured at room temperature, whose mean errors reached 21%), but no tested crystal was molecular or hydrogen-bonded or was made of layers or chains."}, "notes": ["Perturbation theory here doesn't take r²SCAN with spin, so the electronic permittivity is HSE06's, on the same structure.", "Harmonic stretches of bonds to H lie several per cent above the real ones.", "Any group that turns in the real crystal, and would add to the static permittivity, is held here in one orientation.", "The indices and the reflectance, at normal incidence, hold well below the gap and above the vibrations, and the polarisability is by Clausius and Mossotti's relation. A single permittivity is a mean over directions, and the single index and the reflectance follow from the mean electronic permittivity. The principal indices are listed lowest first, and the birefringence is their spread.", "Tensors have x along a and y in the plane of a and b, and a Born tensor is that of the atom at its site's listed position, with a row for each direction of the field. An element's sites are numbered in the structure's order.", "The listed frequencies are harmonic, at Γ and transverse, with each degenerate set given once. Stability away from Γ wasn't calculated.", "The remaining notes are on the crystal's structure and ground state.", "In our tests on oxides, the gap in r²SCAN with a U missed measured ones by 0.5 eV on average, and was about as often too wide as too narrow.", "r²SCAN+U+rVV10 can choose the wrong magnetic order, or give one to a crystal that really has none.", "With a U, an order of the d orbitals can distort a crystal far more than it really does."], "caution": "The crystal's structure or ground state is in some doubt; see the notes after the results.", "values": {"static_permittivity": 5.12, "electronic_permittivity": 2.9, "ionic_permittivity": 2.23, "refractive_index": 1.7, "principal_refractive_indices": [1.653, 1.707, 1.744], "birefringence": 0.091, "reflectance_below_the_gap": 0.067, "electronic_polarisability_Å3_per_formula_unit": 10.8, "static_permittivity_tensor": [[4.62, 0, 0.4], [0, 6.49, 0], [0.4, 0, 4.26]], "electronic_permittivity_tensor": [[2.82, 0, 0.09], [0, 3.04, 0], [0.09, 0, 2.82]], "born_charges_e": [{"site": "Co", "mean": 1.97, "tensor": [[1.82, 0, 0.13], [0, 2.35, 0], [0.12, 0, 1.73]]}, {"site": "N1", "mean": -0.83, "tensor": [[-0.83, 0, 0.12], [0, -0.69, 0], [0.15, 0, -0.97]]}, {"site": "N2", "mean": -0.84, "tensor": [[-0.99, 0, 0.14], [0, -0.71, 0], [0.1, 0, -0.84]]}, {"site": "H1", "mean": 0.33, "tensor": [[0.4, 0, 0.05], [0, 0.34, 0], [0, 0, 0.25]]}, {"site": "H2", "mean": 0.34, "tensor": [[0.26, 0, 0], [0, 0.34, 0], [0.04, 0, 0.4]]}, {"site": "H3", "mean": 0.34, "tensor": [[0.26, -0.06, 0.01], [-0.07, 0.3, -0.04], [0.02, -0.1, 0.47]]}, {"site": "H4", "mean": 0.34, "tensor": [[0.47, -0.1, 0.02], [-0.04, 0.3, -0.07], [0.01, -0.05, 0.26]]}, {"site": "Cl", "mean": -1.17, "tensor": [[-1.06, -0.02, -0.25], [-0.06, -1.42, -0.07], [-0.23, -0.03, -1.02]]}], "infrared_active_frequencies_cm-1": [82, 136, 145, 150, 155, 169, 173, 188, 191, 206, 212, 246, 373, 438, 599, 600, 612, 654, 1254, 1280, 1619, 1634, 1640, 1681, 3392, 3400, 3478, 3484, 3506, 3513], "permittivity_that_each_adds": [0.0, 0.35, 0.0, 0.23, 0.12, 0.18, 0.08, 0.01, 0.0, 0.61, 0.46, 0.0, 0.0, 0.01, 0.0, 0.06, 0.0, 0.03, 0.05, 0.0, 0.0, 0.01, 0.01, 0.0, 0.0, 0.0, 0.0, 0.0, 0.0, 0.01], "other_optical_frequencies_cm-1": [68, 83, 84, 87, 108, 122, 134, 135, 147, 169, 184, 202, 217, 241, 256, 383, 433, 565, 633, 652, 672, 1253, 1307, 1602, 1623, 1652, 1701, 3395, 3396, 3478, 3481, 3505, 3511], "highest_polar_longitudinal_frequency_cm-1": 3524}, "structure": {"cell": {"a": 11.181, "b": 7.393, "c": 7.931, "beta": 134.55}, "sites": [["Co", "4i", 0.2461, 0, 0.495], ["N", "4i", 0.2326, 0, 0.22], ["N", "4i", 0.2352, 0, 0.747], ["H", "4i", 0.3471, 0, 0.276], ["H", "4i", 0.3502, 0, 0.9168], ["H", "8j", 0.1691, 0.1094, 0.1118], ["H", "8j", 0.1721, 0.1094, 0.7304], ["Cl", "8j", 0.0342, 0.259, 0.2827]], "relaxed_in": "r²SCAN+U+rVV10 (U = 2.3 eV on Co)", "starting_structure": "a measured one, of the deuterated compound, from the Crystallography Open Database"}, "ground_state": {"method": "r²SCAN+U+rVV10", "program": "dft", "energy_above_hull_meV_per_atom": 0, "magnetic_order": "antiferromagnetic"}, "notes_on_the_results": {"notes": ["Of the 2.23 that the ions add to the mean permittivity, 0.61 comes from the vibration at 206 cm⁻¹ (kinetic energy 50% Cl, 29% N and 13% H), 0.46 from that at 212 cm⁻¹ (51% Cl and 30% N) and 0.35 from that at 136 cm⁻¹ (48% Cl and 43% H). The polar vibrations' mean frequency, weighted by what each adds and taken over inverse squares, is 181 cm⁻¹.", "The lowest optical vibration's kinetic energy is 88% H, and the highest one's 92% H.", "The structure's symmetry forbids piezoelectricity.", "For comparison, the crystal was relaxed again and calculated wholly in PBEsol, with a U of 3.32 eV on Co, without dispersion forces. Its volume there is 0.8% smaller. Its gap on the k-mesh is then 2.45 eV. That gives a mean electronic permittivity of 3.27 and a static one of 5.88, with the lowest vibration at 84 cm⁻¹. That relaxation, and any run in PBEsol with phonons or Berry phases, count in this record's times, but not in its values.", "The remaining notes are on the crystal's structure and ground state.", "The crystal's structure is within 0.1 Å of space group Imma.", "The crystal's relaxation began in space group Imma with 22 atoms in the primitive cell, and didn't keep that symmetry.", "The lowest calculated mixture of competing phases rests on the fitted energy of Co, with which that metal's compounds are usually off by 0.1 eV for each of its atoms, and seldom by over 0.3. Alloys and other metal-rich compounds of Co are left out in r²SCAN+U+rVV10, and one of them might lower the mixture."]}, "run_times": {"this_property": ["r²SCAN+U+rVV10 finite-difference Γ-point phonons with their ground state (44 atoms, 3×3×3 k-mesh, spin-polarised): 32 min on 16 vCPUs (Intel Xeon).", "r²SCAN+U+rVV10 single point with Berry-phase polarisation, 39 runs (44 atoms, 3×3×3 k-mesh, spin-polarised): 11 to 51 s each on 16 vCPUs, summing to 19 min.", "HSE06 single point (44 atoms, 8 k-points, spin-polarised): 38 s on 16 vCPUs (Intel Xeon).", "HSE06 DFPT permittivity and Born charges with their ground state (44 atoms, 8 k-points, further k-points of its own for the field's response, spin-polarised): 2.8 min on 32 vCPUs (AMD EPYC).", "PBEsol+U single point, 2 runs (44 atoms, 3×3×3 k-mesh, spin-polarised): 9 s each on 16 vCPUs (AMD EPYC).", "PBEsol+U search for the lowest filling of the orbitals (44 atoms, 8 k-points, spin-polarised, light settings): 2.4 min on 4 vCPUs (AMD EPYC).", "PBEsol+U relaxation, 2 runs (44 atoms, spin-polarised): 23 s (90 k-points, 2 steps) and 26 s (3×3×3 k-mesh, 8 steps) on 16 vCPUs (AMD EPYC).", "PBEsol+U single point with band energies, 3 runs (44 atoms, 90 k-points, spin-polarised): from 12 s (bands at 23 k-points) to 32 s (bands at 66 k-points) on 16 vCPUs (AMD EPYC), summing to 69 s.", "PBEsol+U DFPT Γ-point phonons, permittivity and Born charges with their ground state (44 atoms, 36 k-points, 144-point k-mesh for the field's response in a reduced basis, spin-polarised): 66 min on 16 vCPUs (Intel Xeon).", "Together these used 34 vCPU-hours."]}}